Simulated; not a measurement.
{"formula": "La2PdCuSi2", "space_group": "P-6m2", "property": "orbital make-up of the electronic states", "method": {"name": "r²SCAN, with Löwdin's projections of the states", "program": "our DFT code", "known_error": "In our tests on 61 crystals, our DFT code and VASP agreed within 0.05 eV on a centre and 1 point on a share nine times in ten, but another choice of orbitals often changes a share by 10 to 60% of itself, and typically moves a centre by 0.1 eV, or by 0.3 for an early metal's d and 0.7 for a metal's p."}, "notes": ["Our DFT code projects the states on free atoms' orbitals, made orthogonal by Löwdin's method, and our own script averages over energy, so counts and shares are approximate.", "A shell's centre is the mean energy of the middle 80% of its filled states, over all its element's atoms, and its marks are the means around their 10% and 90% points. Its count includes its share of the bonds, so a formally empty shell has one too.", "Energies are from the Fermi level, and states are counted down to −12 eV, or −17 for La 5d and Si 3p. A shell may have gaps between its marks, so its centre is a mean and needn't be a level. Weight in a distant band can pull a mark far out, and the centre too.", "Densities of states are of both spins, and are converged to about 5%, except beside narrow peaks and in dips. Those at the Fermi level are averaged over about 0.1 eV, so beside a steep edge they take in its tail.", "The rest of the states lies in shells that aren't named, such as most elements' outer s, or in no orbital, as between the atoms. Most metals' empty p shells aren't projected on, so their neighbours' counts and shares take in part of that weight.", "The d shell of La is wide enough to take in part of the neighbours' states, so its weight in the filled states and at the Fermi level can be too high.", "The f shell of La is empty in the free atom, so its count is mixed in from other states, and its weight in the filled states and at the Fermi level depends much on the projection."], "structure": {"cell": {"a": 4.229, "c": 8.555}, "sites": [["La", "2g", 0, 0, 0.2495], ["Pd", "1c", "1/3", "2/3", 0], ["Cu", "1f", "2/3", "1/3", 0.5], ["Si", "1d", "1/3", "2/3", 0.5], ["Si", "1e", "2/3", "1/3", 0]], "relaxed_in": "r²SCAN", "starting_structure": "a calculated one from the Open Quantum Materials Database"}, "values": {"filled_shells": {"La 5d": {"electrons_per_atom": 2.0, "centre_eV": -2.28, "lower_mark_eV": -6.7, "upper_mark_eV": -0.4}, "La 4f": {"electrons_per_atom": 0.2, "centre_eV": -1.53, "lower_mark_eV": -4.5, "upper_mark_eV": -0.2}, "Pd 4d": {"electrons_per_atom": 9.2, "centre_eV": -3.53, "lower_mark_eV": -4.7, "upper_mark_eV": -2.1}, "Cu 3d": {"electrons_per_atom": 9.7, "centre_eV": -3.11, "lower_mark_eV": -3.7, "upper_mark_eV": -2.3}, "Si 3p": {"electrons_per_atom": 3.2, "centre_eV": -2.05, "lower_mark_eV": -4.4, "upper_mark_eV": -0.3}}, "states_at_the_fermi_level_per_eV_per_atom": 0.3, "mean_states_per_eV_per_atom_in_ranges_from_the_fermi_level": {"−1.5 to 0 eV": 0.76, "−0.3 to 0 eV": 0.64, "0 to 0.3 eV": 0.3, "0 to 1.5 eV": 0.53}, "shares_at_the_fermi_level_percent": {"Si 3p": 42, "La 5d": 31, "Pd 4d": 8, "Cu 3d": 5, "La 4f": 5, "the rest": 8}, "states_at_the_fermi_level_per_eV_per_atom_of_its_element": {"La 5d": 0.28, "La 4f": 0.049, "Pd 4d": 0.15, "Cu 3d": 0.099, "Si 3p": 0.38}}, "ground_state": {"method": "r²SCAN", "program": "our DFT code", "energy_above_hull_meV_per_atom": 10, "magnetic_order": "none"}, "notes_on_the_results": {"notes": ["Within 1.5 eV of the Fermi level the density of states, per eV and atom and averaged over about 0.1 eV, is highest (1.05) at −0.55 eV. It stays above half of that from −1.48 to −0.12 eV. Within 1.5 eV of the Fermi level it is lowest (0.18) at the upper end of that range."]}, "run_times": {"this_property": ["Our DFT code, r²SCAN single point with density of states (6 atoms, 400 k-points, 2,592-point k-mesh for the density of states): 48 s on 4 vCPUs (AMD EPYC)."]}}